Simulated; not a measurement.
{"formula": "LaNb8O14", "space_group": "Pbam", "property": "relaxed structure and formation energy", "method": {"name": "r²SCAN", "program": "dft", "known_error": "On oxides and halides in our tests, it missed measured formation enthalpies by 0.07 eV per atom and volumes by 1% on average. Its competing phases and elements may have used any of our builds. Put on one zero, their energies agreed within 0.13 meV per atom in nine of ten, but about one magnetic run in fifty ended in another state."}, "notes": ["A learned potential took the relaxation's first steps, and DFT finished it. No distortion of lower symmetry was looked for, except any that an order of spins or orbitals brings, so the crystal may be unstable against one.", "The hull is built from a list of measured and predicted phases of these elements, in the same method. Most of those were relaxed by a learned potential and then loosely by DFT, which in a few left the potential's cell as it was.", "In our tests the cohesive energies of 22 transition metals missed by 0.4 eV per atom on average, and a compound carries its elements' errors in proportion.", "The states at the Fermi level are averaged over about 0.1 eV.", "A label such as Nb1 counts that element's sites, in the structure's order.", "The formation energy is relative to double hcp La, bcc Nb and O₂ molecules.", "Our list of phases has no other structure of this formula, so none was compared.", "The relaxed crystal is itself among the listed phases, one from the Materials Project."], "values": {"formation_energy_eV_per_atom": -2.782, "energy_above_hull_meV_per_atom": 14, "cohesive_energy_eV_per_atom": 6.92, "band_gap_eV": 0.0, "states_at_fermi_level_per_eV_per_atom": 0.16, "unenhanced_sommerfeld_coefficient_mJ_per_K2_per_mol_of_atoms": 0.38, "density_g_per_cm3": 6.51, "volume_Å3_per_atom": 12.26, "magnetic_order": "none", "dimensions_of_bonding": 3, "is_polar": false, "nearest_neighbours_Å": {"Nb–O": 1.93, "La–O": 2.58}, "neighbours": {"La": "12 O at 2.58 to 2.99 Å [LaO₁₂ cuboctahedron]", "Nb1 and Nb3": "5 O at 2.05 to 2.19 Å and 4 Nb at 2.76 to 2.84 Å [NbO₅ square pyramid]", "Nb2": "6 O at 1.93 to 2.07 Å [NbO₆ octahedron, angles 82 to 98°]", "O1": "2 Nb at 1.99 Å (180° apart) and 2 La at 2.99 Å", "O2": "4 Nb at 2.13 Å", "O3 and O6": "3 Nb at 2.05 to 2.19 Å and 1 La at 2.58 to 2.72 Å", "O4": "3 Nb (1 at 1.93 and 2 at 2.17 Å)", "O5": "3 Nb (1 at 2.02, 1 at 2.07 and 1 at 2.14 Å) and 1 La at 2.93 Å"}, "shortest_distances_of_other_pairs_Å": {"La–Nb": 3.59}, "lowest_mixture_of_other_formulas": [{"formula": "LaNb7O12", "space_group": "P2_1/c", "share_of_atoms": 0.87, "formation_energy_eV_per_atom": -2.796, "structure_is_from": "the Materials Project"}, {"formula": "NbO2", "space_group": "I4_1/a", "share_of_atoms": 0.13, "formation_energy_eV_per_atom": -2.793, "structure_is_from": "the Materials Project"}], "energy_above_that_mixture_meV_per_atom": 14}, "structure": {"cell": {"a": 9.158, "b": 10.304, "c": 5.978}, "sites": [["La", "2a", 0, 0, 0], ["Nb", "4g", 0.1199, 0.3359, 0], ["Nb", "4h", 0.1149, 0.8355, 0.5], ["Nb", "8i", 0.1258, 0.5765, 0.2307], ["O", "2b", 0, 0, 0.5], ["O", "2d", 0, 0.5, 0.5], ["O", "4g", 0.2286, 0.147, 0], ["O", "4h", 0.2339, 0.6804, 0.5], ["O", "8i", 0.0042, 0.7537, 0.2446], ["O", "8i", 0.2334, 0.9168, 0.2408]], "relaxed_in": "r²SCAN", "before_relaxation": {"source": "a calculated one from the Materials Project", "space_group": "Pbam", "cell": {"a": 9.288, "b": 10.411, "c": 6.046}, "sites": [["La", "2a", 0, 0, 0], ["Nb", "4g", 0.1197, 0.3359, 0], ["Nb", "4h", 0.115, 0.8353, 0.5], ["Nb", "8i", 0.1258, 0.5768, 0.2309], ["O", "2b", 0, 0, 0.5], ["O", "2d", 0, 0.5, 0.5], ["O", "4g", 0.2285, 0.1466, 0], ["O", "4h", 0.235, 0.6793, 0.5], ["O", "8i", 0.0041, 0.7542, 0.2435], ["O", "8i", 0.2339, 0.9169, 0.2395]]}}, "notes_on_the_results": {"notes": ["Through its 12 O, La shares faces with 6 Nb, edges with 6 Nb, and corners with 2 La and 4 Nb. Through its 5 O, Nb1 shares a face with 1 La, an edge with 1 La, and corners with 10 Nb (Nb–O–Nb 83 to 176°). Through its 6 O, Nb2 shares faces with 2 La, edges with 2 Nb, and corners with 7 Nb (Nb–O–Nb 132 to 180°). Through its 5 O, Nb3 shares edges with 1 La and 2 Nb, and corners with 1 La and 7 Nb (Nb–O–Nb 82 to 180°).", "No lower state came from starting with parallel or opposed spins.", "Its Fermi level lies about 0.4 eV above a gap of about 0.5 eV, with 2 electrons between them for every 46 atoms."]}, "run_times": {"relaxation_and_ground_state": ["The learned potential PET-MAD, first guess at the structure, which DFT may not use (46 atoms): 17 s on 4 vCPUs (AMD EPYC).", "r²SCAN single point, 2 runs (46 atoms): 41 s (24 k-points, spin-polarised) and 64 s (168 k-points) on 4 vCPUs (AMD EPYC 9R45).", "r²SCAN single point, 19 runs (light settings): from 9 s (46 atoms, 54 k-points) to 89 s (92 atoms, 36 k-points, spin-polarised) on 16 vCPUs (AMD EPYC), summing to 9.9 min.", "r²SCAN relaxation (46 atoms, 72 k-points, 9 steps): 90 s on 4 vCPUs (AMD EPYC 9R45).", "r²SCAN single point with band energies (46 atoms, 90 k-points, bands at 111 k-points): 53 s on 16 vCPUs (AMD EPYC).", "Together these used 3.1 vCPU-hours."]}}